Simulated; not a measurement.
{"material": "Ho on AlAs(110)", "family": "semiconductors under one contact", "design": {"semiconductor": "AlAs", "face": "(110)", "contact": "Ho"}, "name": "Ho on AlAs(110)", "semiconductor": "AlAs", "semiconductor_face": "(110)", "contact": "Ho", "contact_structure": "hcp", "contact_space_group": "P6_3/mmc", "spin": "none, so any magnetic order is left out", "terminating_element": null, "segregated_element": null, "method": "Periodic cells of alternating semiconductor and contact, each with two interfaces and its own orientation of the contact, which takes the strain. The learned potential PET-MAD chose each cell's endings and arrangement. Our DFT code then relaxed all but the semiconductor's middle in r²SCAN (PAW, 480 eV). A barrier joins r²SCAN's Fermi level to the bulk's HSE06 band edges through the electrostatic potential in that middle, with spin–orbit coupling in the valence edge. It and the interface energy are means of the cell's two interfaces. The interface energy is against the bulk semiconductor and the strained contact, whose strain energy is the learned potential's, at the chemical potentials given, which are in the middle of any range that is left free, and against the pure element for any added atoms. That with no reservoir has each cell at the potentials that favour it least, of those that the two crystals allow. A relaxation has settled once its forces are under 0.12 eV/Å and the next step promises under 0.03 eV, or once they are under 0.35 eV/Å and two steps have gained under 0.03 eV.", "check_against_measurements": {"summary": "The calculated electron barriers were compared with 84 published values, for cleanly laid metals and a few silicides on 16 semiconductors, and their difference between two semiconductors under one contact was 0.42 eV off (root mean square), or 0.38 eV without two partly finished cases. Diamond, SiC, GaN and ZnO were then set aside, as their barriers had been 0.6 to 1.2 eV off in separate checks of changing the contact, and on the other eleven it was 0.30 eV off, against 0.58 eV for predicting none, with barriers that were 0.16 eV too low on average, and nearly 0.4 eV on ZnS, ZnTe and CdTe. The difference between two contacts on one III–V crystal was worse than predicting none, and so was that between two nitrides or other such compounds on Si or Ge. On Ge, counting a later comparison, six of the seven contacts that were calculated under 0.35 eV measure 0.49 to 0.60. The ordered alloys, InAs, GaSb, AlSb, AlP, BP, BAs, BeTe, CdSe, the polar faces of CdS, compound contacts on any of these but Si and Ge, hole barriers, interface energies and the effect of changing the face are unchecked.", "properties": {"electron barrier": {"bar": "missed, with an error in a change of 0.42 eV, against a bar of 0.40 and 1.50 for predicting no change, once two partly finished cases are counted", "least_change_taken_as_resolved": "0.45 eV"}}, "failed": {"a barrier's change between two contacts on one III–V crystal": "an error in a change of 0.22 eV, against a bar of 0.40 and 0.17 for predicting no change", "a barrier's change between two nitrides or other such compounds on Si or Ge": "an error in a change of 0.36 eV, against a bar of 0.40 and 0.26 for predicting no change"}}, "known_limit": "Where our DFT code holds a lanthanide's 4f shell in the core, it uses pslibrary's PAW files with an added f projector. That projector was set by agreement with VASP, so a repeat in VASP isn't wholly independent.", "notes": ["arsenic's chemical potential is against its layers as r²SCAN relaxed them, which lie much further apart than in grey arsenic", "the 4f electrons of Ho are held in the core, as for a trivalent atom", "every interface is clean and at 0 K; the search lets the outer 3 to 4 Å of each crystal mix, which for a reactive metal can take up most or all of the contact, as that may be only 11 Å thick", "the search is short and can miss the lowest arrangement, and the barriers have no image lowering or band bending", "the k-mesh is shifted to leave out the zone's centre, so states at a band's very edge aren't sampled; a negative barrier means that the Fermi level lies in the band, and its size is rough", "VASP supplied the band edges' small steps from the k-mesh to the true extrema, and the spin–orbit shift", "the learned potential was given Y in place of Ho"], "caution": "Some of these results are doubtful; see the notes after them.", "electron_barrier_eV": 0.8, "hole_barrier_eV": 1.19, "hse06_band_gap_eV": 1.99, "interface_energy_J_per_m2": -2.96, "interface_energy_with_no_reservoir_J_per_m2": -2.19, "values_are": "means over the cells", "cells_without_a_result": 0, "barrier_standard_error_eV": 0.14, "barrier_standard_error_is": "from the 0.14 eV by which such a contact's cells usually scatter", "chemical_potentials_against_the_elements_eV": {"Al": -0.63, "As": -0.63, "Ho": 0.0}, "cells": [{"contact_face": "(10-11)", "contact_strains_percent": [5.2, -5.9], "area_angstrom2": 45.6, "formula": "Al27As34Ho19", "electron_barrier_eV": 0.8, "hole_barrier_eV": 1.19, "interface_energy_J_per_m2": -2.96, "rough_electron_barriers_at_the_semiconductors_upper_and_lower_faces_from_the_field_in_its_middle_eV": [0.75, 0.86], "k_mesh": [4, 4, 1], "largest_force_eV_per_angstrom": 0.094, "relaxation_settled": true, "thickest_mixed_layer_angstrom": 7.0, "contact_atoms": 19, "contact_atoms_over_3.6_angstrom_from_the_semiconductors": 0, "structure_from_the_learned_potential": {"lattice_angstrom": [[4.014, 5.676, 0.0], [-4.014, 5.676, 0.0], [-0.04, -4.316, 42.92]], "species": ["Ho", "As", "Ho", "Ho", "Ho", "As", "As", "Ho", "As", "Ho", "Ho", "Al", "As", "As", "Al", "As", "As", "Al", "Al", "Al", "Al", "As", "As", "Al", "As", "Al", "As", "Al", "As", "Al", "As", "Al", "As", "Al", "As", "Al", "As", "Al", "As", "Al", "As", "Al", "As", "Al", "As", "Al", "As", "Al", "As", "Al", "As", "As", "As", "Al", "Al", "Al", "Al", "As", "As", "Al", "As", "As", "Ho", "Ho", "Ho", "As", "Al", "As", "Al", "Ho", "Ho", "Ho", "Ho", "As", "Ho", "Ho", "As", "Ho", "Ho", "Ho"], "cartesian_positions_angstrom": [[-1.011, 11.76, -17.512], [0.056, 9.014, -19.736], [-2.771, 9.126, -18.818], [-1.974, 3.704, -17.585], [-0.452, 6.786, -17.578], [-2.729, 5.858, -15.918], [0.844, 4.288, -16.185], [-0.476, 9.533, -14.759], [1.454, 7.596, -15.49], [-0.52, 5.925, -14.171], [0.105, 2.203, -14.398], [1.834, 8.683, -11.9], [0.043, 4.07, -12.1], [-0.018, 10.281, -12.122], [-1.754, 8.347, -12.169], [1.92, 7.075, -10.058], [-1.929, 7.092, -10.042], [-0.019, 5.55, -10.04], [0.004, 11.466, -10.001], [1.969, 8.511, -8.014], [-1.972, 8.508, -8.018], [-0.002, 9.972, -8.058], [0.002, 4.196, -8.025], [0.0, 0.0, -6.021], [-2.007, 7.095, -6.021], [0.0, 5.676, -6.021], [2.007, 7.095, -6.021], [2.007, 2.838, -4.014], [0.0, 9.934, -4.014], [2.007, 8.514, -4.014], [0.0, 4.257, -4.014], [0.0, 0.0, -2.007], [-2.007, 7.095, -2.007], [0.0, 5.676, -2.007], [2.007, 7.095, -2.007], [-2.007, 8.514, 0.0], [0.0, 9.934, 0.0], [-2.007, 2.838, 0.0], [0.0, 4.257, 0.0], [0.0, 0.0, 2.007], [-2.007, 7.095, 2.007], [0.0, 5.676, 2.007], [2.007, 7.095, 2.007], [2.007, 2.838, 4.014], [0.0, 9.934, 4.014], [-2.007, 2.838, 4.014], [0.0, 4.257, 4.014], [0.0, 0.0, 6.021], [-2.007, 7.095, 6.021], [0.0, 5.676, 6.021], [2.007, 7.095, 6.021], [-0.007, 4.23, 8.003], [-0.003, 9.94, 8.052], [-2.005, 8.524, 8.0], [1.996, 8.502, 8.057], [0.094, 5.682, 9.964], [-0.117, 11.4, 10.032], [-1.987, 7.029, 9.995], [1.965, 7.226, 10.139], [-1.962, 8.638, 11.851], [0.02, 4.285, 11.975], [-0.224, 10.396, 12.326], [2.664, 7.615, 12.945], [-1.797, 5.906, 13.258], [1.786, 4.415, 14.442], [0.398, 6.992, 14.799], [0.881, 9.492, 15.329], [-0.488, 3.124, 15.504], [0.169, 0.63, 15.743], [-1.058, 5.488, 16.917], [1.766, 7.426, 17.335], [-0.292, 10.398, 18.228], [0.915, 2.372, 18.256], [0.866, 5.018, 18.954], [-1.457, 4.389, 20.562], [-0.139, 7.483, 19.945], [-1.108, 1.571, 20.192], [0.841, 1.877, 22.211], [2.563, 4.622, 21.621], [1.128, 7.48, 22.676]]}, "structure_relaxed_in_r2scan": {"lattice_angstrom": [[4.014, 5.676, 0.0], [-4.014, 5.676, 0.0], [-0.238, -5.554, 42.586]], "species": ["Ho", "As", "Ho", "Ho", "Ho", "As", "As", "Ho", "As", "Ho", "Ho", "Al", "As", "As", "Al", "As", "As", "Al", "Al", "Al", "Al", "As", "As", "Al", "As", "Al", "As", "Al", "As", "Al", "As", "Al", "As", "Al", "As", "Al", "As", "Al", "As", "Al", "As", "Al", "As", "Al", "As", "Al", "As", "Al", "As", "Al", "As", "As", "As", "Al", "Al", "Al", "Al", "As", "As", "Al", "As", "As", "Ho", "Ho", "Ho", "As", "Al", "As", "Al", "Ho", "Ho", "Ho", "Ho", "As", "Ho", "Ho", "As", "Ho", "Ho", "Ho"], "cartesian_positions_angstrom": [[-0.894, 11.553, -17.363], [0.198, 9.562, -19.476], [-2.702, 9.649, -19.281], [-1.578, 3.933, -17.595], [-0.896, 7.54, -17.486], [-2.508, 5.804, -15.751], [1.312, 3.943, -16.203], [-0.082, 9.434, -14.571], [1.547, 7.636, -15.909], [-0.015, 5.888, -14.329], [0.101, 2.129, -14.344], [1.776, 8.477, -12.104], [-0.009, 4.064, -12.128], [-0.039, 10.288, -12.04], [-1.786, 8.435, -12.124], [1.92, 7.112, -10.027], [-1.926, 7.098, -10.035], [0.0, 5.559, -10.074], [-0.005, 11.496, -9.97], [1.969, 8.521, -8.024], [-1.973, 8.514, -8.03], [-0.004, 9.982, -8.029], [0.001, 4.215, -8.03], [0.0, 0.0, -6.021], [-2.007, 7.095, -6.021], [0.0, 5.676, -6.021], [2.007, 7.095, -6.021], [2.007, 2.838, -4.014], [0.0, 9.934, -4.014], [2.007, 8.514, -4.014], [0.0, 4.257, -4.014], [0.0, 0.0, -2.007], [-2.007, 7.095, -2.007], [0.0, 5.676, -2.007], [2.007, 7.095, -2.007], [-2.007, 8.514, 0.0], [0.0, 9.934, 0.0], [-2.007, 2.838, 0.0], [0.0, 4.257, 0.0], [0.0, 0.0, 2.007], [-2.007, 7.095, 2.007], [0.0, 5.676, 2.007], [2.007, 7.095, 2.007], [2.007, 2.838, 4.014], [0.0, 9.934, 4.014], [-2.007, 2.838, 4.014], [0.0, 4.257, 4.014], [0.0, 0.0, 6.021], [-2.007, 7.095, 6.021], [0.0, 5.676, 6.021], [2.007, 7.095, 6.021], [-0.003, 4.241, 7.992], [0.016, 9.937, 8.047], [-1.997, 8.54, 7.986], [2.013, 8.486, 8.076], [0.089, 5.704, 9.944], [-0.112, 11.396, 10.031], [-1.991, 7.046, 9.946], [1.975, 7.219, 10.17], [-2.036, 8.65, 11.804], [-0.045, 4.273, 11.89], [-0.305, 10.427, 12.346], [2.662, 7.72, 13.006], [-1.857, 5.936, 13.07], [1.679, 4.436, 14.352], [0.31, 6.955, 14.639], [0.784, 9.47, 15.041], [-0.192, 2.888, 15.609], [0.098, 0.47, 15.72], [-1.149, 5.292, 16.679], [1.675, 7.384, 17.118], [-0.32, 10.266, 18.097], [0.933, 2.184, 18.256], [0.803, 4.908, 18.681], [-1.404, 4.238, 20.372], [-0.043, 7.404, 19.801], [-1.199, 1.417, 20.039], [0.846, 1.436, 22.019], [2.366, 4.394, 21.164], [0.751, 6.762, 22.533]]}}], "notes_on_the_results": {"notes": ["in cell 1 the two interfaces together are rich in the semiconductor's anions, as the search could choose among a face's endings and add atoms; a real contact with fewer to draw on could have another barrier", "in cell 1 none of the contact's atoms is clear of the semiconductor's, so the Fermi level is the reacted layer's, which needn't be a metal", "in its cell the two crystals have mixed, so the interface isn't abrupt: the barrier there is that of the mixed layer found, and not of the contact's own crystal and face, and the interface energy includes the heat of that reaction, as far as this thin cell and short search let it go", "the search could add or remove atoms at the chemical potentials given, as if from a reservoir, and the interface energy includes what that gained; had the two crystals been their only source, with pure elements left over, the same cells would give −2.19 J/m², or less if those elements reacted in turn", "in cell 1 the thin contact has sheared, changed its structure or lost its order, as most atoms in its middle have left its crystal's sites, and the interface energy includes what that gained"]}, "run_times": ["structure search with the learned potential PET-MAD, 3 runs (80 to 193 atoms): 288 to 634 s each on 16 vCPUs (AMD EPYC, Intel Xeon).", "r²SCAN relaxation in our DFT code (80 atoms): 174 s on 16 vCPUs (AMD EPYC).", "r²SCAN single point in our DFT code (80 atoms): 307 s on 16 vCPUs (AMD EPYC)."]}